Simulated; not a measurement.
{"subject": "Diffusion of one Mn adatom on Pd(100)", "series": ["Adatoms on Pd(100), in which the adatom changes", "Mn adatoms on metals' fcc (100) faces, in which the substrate's metal changes"], "substrate": "The cell has Pd₈₀ and one adatom, in 10.96 × 10.96 Å at 90°, and is 23.2 Å high. It was cut from the fcc crystal (a = 3.875 Å in PBEsol), with close-packed rows along x, and its lowest 32 atoms are held. The clean slab was relaxed in each semilocal method, also from one random shake, which found nothing lower by over 0.02 eV. No other reconstruction was tried, whatever the real face does.", "method": {"PBEsol": "Plane-wave PAW in the DFT code, with a cutoff of 420 eV (the middle of a smooth one), 3 × 3 k-points centred on Γ, Gaussian smearing of 0.15 eV extrapolated to zero, and a dipole correction. Spin is collinear, with a free moment. Each site and saddle is converged to 0.03 eV/Å on DFT's own forces, and each saddle's DFT curvature along its path is negative or nearly zero, unless a doubt says otherwise. Forces had an SCF tolerance of 1e-6 eV an atom, which is looser than the default. Each energy had the default, and the program's search for lower electronic states. In a magnetic slab that search keeps the order of the slab's moments.", "r²SCAN+rVV10": "Converged in the same way at its own lattice constant (+0.4%), with a cutoff of 510 eV. Its points began at PBEsol's, and it had no search of its own for other sites or paths.", "RPBE": "Converged in the same way at its own lattice constant (+2.7%), with a cutoff of 420 eV. Its points began at PBEsol's, and it had no search of its own for other sites or paths.", "search": "The learned potential PET-OMat-S v1.0.0, corrected to this case's 36 PBEsol points, proposed the structures. From 5 unlike places it found 1 site and traced 1 path between sites, and 2 exchanges with one surface atom, of which DFT followed the lowest if it came within about 0.6 eV of the hops. Every energy here is DFT's, but which sites a saddle joins, and the stability of each point in other directions, rest on that corrected potential.", "left_out": "The energies have no zero-point or thermal part, and no spin–orbit coupling. The cell is neutral, and the surface has no defects but those named."}, "known_errors": ["Against 87 measured barriers on flat faces, mostly of metals, r²SCAN+rVV10's median error is 26% (0.08 eV), more often too high than too low, which misses our mark of 20%. Between cases that share an adatom or a substrate and differ by over 0.1 eV, it has the right order in 169 of 186 pairs, with a mean error of 47% of the mean difference. The measurements have errors too, and those of different laboratories sometimes differ severalfold. On the 67 that all three have, the median errors are 25% in r²SCAN+rVV10, 26% in PBEsol and 19% in RPBE.", "Against 26 measured adsorption energies of metal atoms, nearly all on metals, r²SCAN+rVV10's median error is 26% (0.53 eV; always guessing the measured median gives 15%), and it binds too strongly in 21. That misses our mark of 10%.", "A harder search from other starts, begun on another potential, was made for 24 random cases of this sort. It changed none of 31 barriers by over 0.03 eV, and 2 more had a value in only one of the searches. Rearranged structures are only met by chance, and it met one over 0.1 eV below the usual search's lowest in 1 of those cases. In one its lowest site was 1.6 eV (20%) higher.", "In 15 random cases on flat metals, two more layers with a finer k-mesh and more vacuum changed barriers by a mean of 0.01 eV (2% of their mean size) and at most 0.03 eV, and adsorption energies by a mean of 0.04 eV (1% or less of their mean size) and at most 0.14 eV. In 1 case the larger cell gave no barrier. In one more the two cells' lowest sites were unlike structures, 2.8 eV apart.", "In 11 random cases on flat metals, a wider cell changed barriers by a mean of 0.01 eV (3% of their mean size) and at most 0.07 eV, and adsorption energies by a mean of 0.04 eV (1% of their mean size) and at most 0.11 eV. In one more the two cells' lowest sites were unlike structures, 1.1 eV apart."], "meanings": "An adsorption energy is from the clean slab and the free atom, and is negative where the atom binds. A barrier for hopping is the highest saddle on the lowest route that was found from the adatom's lowest site to a copy of it, less that site's energy. A structure counts as rearranged, and not as a site, if an atom of the slab has left its place, or if the adatom lies over 2 Å below where it would touch the slab from above (by covalent radii). In an exchange the adatom takes a surface atom's place, and that atom becomes the adatom. Its barrier also counts from the lowest site.", "doubts": ["Some of these results are doubtful; see the notes after them."], "energies_eV": {"barrier for hopping, in the easiest direction": {"PBEsol": 0.845, "r²SCAN+rVV10": 0.758, "RPBE": 0.729}, "barrier for exchange with a surface atom": {"PBEsol": 0.805, "r²SCAN+rVV10": 0.886, "RPBE": 0.631}, "adsorption energy": {"PBEsol": -4.552, "r²SCAN+rVV10": -4.236, "RPBE": -3.534}}, "agreement_between_methods": ["The barrier for hopping spans 0.116 eV among these 3 methods, or 15% of their mean size.", "The adsorption energy spans 1.018 eV among these 3 methods, or 25% of their mean size.", "Of the easiest hop and exchange, the easiest hop is lower in r²SCAN+rVV10, while exchange is lower in PBEsol and RPBE.", "They agree on the sign of each energy that more than one of them gives."], "rates_per_second": {"about": "At 25, 100, 250 and 400 °C, for crossing one copy of that saddle from the site that its barrier counts from, by transition-state theory with no tunnelling or recrossing. Every method takes PBEsol's prefactors, which treat the adatom alone, on a held slab, as a quantum harmonic oscillator. The prefactors haven't been checked against measurements, and an error of 0.1 eV in a barrier changes a rate 49-fold at 25 °C and 5.6-fold at 400 °C.", "hopping, in the easiest direction": {"prefactor": "3.8e12, 3.8e12, 3.8e12, 3.8e12 (from vibrations of 4.6, 4.6 and 5.2 THz at the site, and 4.6 and 6.3 THz across the saddle)", "PBEsol": "2.0e-2, 1.5e1, 2.8e4, 1.8e6", "r²SCAN+rVV10": "5.9e-1, 2.2e2, 1.9e5, 8.1e6", "RPBE": "1.8e0, 5.5e2, 3.6e5, 1.3e7", "fastest_over_slowest": "91, 37, 13, 7.4"}, "exchange with a surface atom": {"prefactor": "3.8e12, 3.8e12, 3.8e12, 3.8e12 (assumed to be that for hopping in the easiest direction, so these rates may be tenfold off or more)", "PBEsol": "9.5e-2, 5.1e1, 6.7e4, 3.6e6", "r²SCAN+rVV10": "4.1e-3, 4.1e0, 1.1e4, 8.9e5", "RPBE": "8.3e1, 1.1e4, 3.2e6, 7.2e7", "fastest_over_slowest": "2.0e4, 2.8e3, 2.9e2, 81"}}, "routes_in_PBEsol": {"barrier for hopping, in the easiest direction": "Routes of this height span the whole plane. On the corrected potential one of them has 1 move, of 2.7 Å, and advances by (0.0, 2.7) Å.", "barrier for exchange with a surface atom": "On the corrected potential the Pd atom that is pushed out ends 3.9 Å from where the adatom was."}, "sites_and_saddles_in_PBEsol": {"lowest site": {"place": "a fourfold hollow", "nearest_neighbours_A": "1 Pd at 2.47, 3 Pd at 2.48", "height_over_the_clean_slab's_outermost_atom_A": 1.51, "most_displaced_atom_of_the_slab": "Pd, by 0.08 Å", "adatom's_Bader_charge_e": 0.71, "adatom's_Hirshfeld_moment_muB": 4.28, "cell's_moment_muB": 4.02, "change_in_the_work_function_eV": -0.36, "atoms_around_the_adatom_A": "Mn 0.00 0.00 0.00; Pd 1.41 -1.42 -1.46; Pd 1.41 1.42 -1.46; Pd -1.42 -1.42 -1.46; Pd -1.42 1.42 -1.46; Pd -0.01 0.00 -3.35"}, "saddle of the hop": {"energy_over_the_lowest_site_eV": 0.845, "place": "a bridge", "nearest_neighbours_A": "2 Pd at 2.36", "height_over_the_clean_slab's_outermost_atom_A": 1.81, "most_displaced_atom_of_the_slab": "Pd, by 0.12 Å", "adatom's_Bader_charge_e": 0.68, "adatom's_Hirshfeld_moment_muB": 4.53, "cell's_moment_muB": 4.69, "change_in_the_work_function_eV": -0.56, "adatom's_rough_share_of_the_motion_along_the_path": 0.94, "atoms_around_the_adatom_A": "Mn 0.00 0.00 0.00; Pd 1.48 0.00 -1.83; Pd -1.48 0.00 -1.84; Pd -1.37 -2.72 -1.77; Pd 1.37 -2.72 -1.77; Pd 1.37 2.73 -1.77; Pd -1.37 2.73 -1.77; Pd 0.00 -1.37 -3.69; Pd 0.00 1.38 -3.69"}, "saddle of the exchange": {"energy_over_the_lowest_site_eV": 0.805, "nearest_neighbours_A": "1 Pd at 2.33, 2 Pd at 2.36, 1 Pd at 2.61, 1 Pd at 2.62", "height_over_the_clean_slab's_outermost_atom_A": 0.71, "most_displaced_atom_of_the_slab": "Pd, by 1.37 Å, with its neighbours 1 Mn at 2.33, 2 Pd at 2.50 Å", "adatom's_Bader_charge_e": 0.74, "adatom's_Hirshfeld_moment_muB": 3.77, "cell's_moment_muB": 2.39, "change_in_the_work_function_eV": -0.08, "adatom's_rough_share_of_the_motion_along_the_path": 0.38, "atoms_around_the_adatom_A": "Mn 0.00 0.00 0.00; Pd -1.64 -1.64 0.17; Pd -1.04 2.01 -0.67; Pd 2.01 -1.04 -0.67; Pd 0.43 0.43 -2.54; Pd 1.80 1.80 -0.64; Pd 0.46 -2.26 -2.51; Pd -2.26 0.46 -2.51; Pd -3.82 -0.79 -0.71; Pd -0.79 -3.82 -0.71; Pd -2.23 -2.23 -2.51; Pd 3.18 0.46 -2.62; Pd 0.46 3.18 -2.62"}}, "clean_surface": {"work_function_eV": {"PBEsol": 5.24, "r²SCAN+rVV10": 5.14, "RPBE": 4.89}, "top_layer's_d_band_centre_from_the_Fermi_level_eV": {"PBEsol": {"Pd": -1.73}}, "largest_Hirshfeld_moment_of_an_atom_muB": {"PBEsol": 0.0, "r²SCAN+rVV10": 0.47, "RPBE": 0.32}}, "free_atom": {"moment_muB": {"PBEsol": 5.0, "r²SCAN+rVV10": 5.0, "RPBE": 5.0}}, "notes_on_the_results": {"doubts": ["The clean slab is magnetic in r²SCAN+rVV10 (up to 0.47 μB on an atom) and RPBE (up to 0.32 μB on an atom), but not in PBEsol. That magnetism may be an error of the functional, which its values then carry."]}, "run_times": ["r²SCAN+rVV10 relaxation of a bulk metal in the DFT code (1 atoms): 9 s on 8 vCPUs (AMD EPYC).", "r²SCAN+rVV10 relaxation of a clean slab (80 atoms): 1,175 s on 16 vCPUs (AMD EPYC).", "PBEsol relaxation of a bulk metal in the DFT code (1 atoms): 7 s on 8 vCPUs (AMD EPYC).", "PBEsol relaxation of a clean slab, 2 runs (80 atoms): 53 to 284 s each on 16 vCPUs (AMD EPYC).", "search for sites and paths on the learned potential PET-OMat-S v1.0.0 (81 atoms): 84 s on 8 vCPUs (AMD EPYC).", "PBEsol single points that steer the search in the DFT code, 5 runs (81 atoms): 11 to 18 s each on one H100.", "search for sites and paths on the learned potential PET-OMat-S v1.0.0, corrected to the DFT points so far, 4 runs (81 atoms): 110 to 212 s each on 8 vCPUs (AMD EPYC, Intel Xeon).", "PBEsol points that settle a minimum, and its search for lower states, in the DFT code, 4 runs (81 atoms): 53 to 125 s each on one H100.", "PBEsol points that settle a saddle, and its search for lower states, in the DFT code, 2 runs (81 atoms): 39 to 45 s each on one H100.", "PBEsol single point of a clean slab, with the search for lower states, in the DFT code (80 atoms): 264 s on 16 vCPUs (AMD EPYC).", "PBEsol states of a free atom in the DFT code (1 atoms): 10 s on 8 vCPUs (AMD EPYC).", "PBEsol single points for the adatom's vibrations in the DFT code, 2 runs (81 atoms): 32 to 33 s each on one H100.", "r²SCAN+rVV10 single point of a clean slab, with the search for lower states, in the DFT code (80 atoms): 746 s on 16 vCPUs (Intel Xeon).", "r²SCAN+rVV10 states of a free atom in the DFT code (1 atoms): 39 s on 8 vCPUs (AMD EPYC).", "r²SCAN+rVV10 points that settle a minimum, and its search for lower states, in the DFT code (81 atoms): 61 s on one H100.", "r²SCAN+rVV10 points that settle a saddle, and its search for lower states, in the DFT code, 2 runs (81 atoms): 57 to 60 s each on one H100.", "RPBE relaxation of a bulk metal in the DFT code (1 atoms): 12 s on 8 vCPUs (AMD EPYC).", "RPBE relaxation of a clean slab, 2 runs (80 atoms): 61 to 484 s each on 16 vCPUs (AMD EPYC).", "RPBE single point of a clean slab, with the search for lower states, in the DFT code (80 atoms): 442 s on 16 vCPUs (AMD EPYC).", "RPBE states of a free atom in the DFT code (1 atoms): 13 s on 8 vCPUs (AMD EPYC).", "RPBE points that settle a minimum, and its search for lower states, in the DFT code (81 atoms): 43 s on one H100.", "RPBE points that settle a saddle, and its search for lower states, in the DFT code, 2 runs (81 atoms): 51 to 64 s each on one H100."]}